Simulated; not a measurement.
{"formula": "YH3", "space_group": "P-3c1", "property": "band gap", "method": {"name": "HSE06, without phonons or spin–orbit coupling, but for the values that name the coupling", "program": "dft"}, "notes": ["The change that spin–orbit coupling makes to the gap is from HSE06 made self-consistent with it."], "values": {"band_gap_eV": 0.37, "gap_type": "direct", "valence_top_at": "Γ", "conduction_bottom_at": "Γ", "least_direct_gap_eV": 0.37, "band_gap_with_spin_orbit_eV": 0.37, "least_direct_gap_with_spin_orbit_eV": 0.37}, "measured": ["The measured optical gap is 2.63 eV, with a fundamental gap thought to be 1–1.8 eV lower, at an unstated temperature, by optical reflectance and transmittance, on a film, taken here to be of the form with space group P-3c1 (Gogh et al., Physical Review B, 2001).", "A measured optical gap includes the effect of vibrations, which usually narrow it, by as much as 1 eV in the widest gaps. The exciton's binding lowers it too, and only some calculations include that. It can lie above a calculated one where the gap is indirect or forbidden, or where it is read from a Tauc plot, which depends on the kind of transition that is assumed.", "Measured: band gap 2.45 eV.", "Measured: band gap 2.6 eV (hexagonal).", "Measured: optical gap 2.63 eV (hexagonal)."], "structure": {"cell": {"a": 6.333, "c": 6.608}, "sites": [["Y", "6f", 0.3374, 0, 0.25], ["H", "2a", 0, 0, 0.25], ["H", "4d", "1/3", "2/3", 0.1887], ["H", "12g", 0.0315, 0.3526, 0.9091]], "relaxed_in": "r²SCAN", "starting_structure": "a measured one, of the deuterated compound, from the Crystallography Open Database"}, "ground_state": {"method": "r²SCAN", "program": "dft", "energy_above_hull_meV_per_atom": 0, "band_gap_eV": 0.07, "magnetic_order": "none"}, "notes_on_the_results": {"on_the_method": {"known_error": "In our tests on 27 semiconductors to which it gave under 1 eV, HSE06 missed the measured gap by 0.2 eV on average."}}, "run_times": {"this_property": ["HSE06 single point, 2 runs (24 atoms): 9 s (4×4×4 k-mesh) and 15 s (100 k-points) on 16 vCPUs (AMD EPYC).", "HSE06 single point with band energies, 4 runs (24 atoms, bands at 4 k-points): from 21 s (4×4×4 k-mesh) to 26 s (100 k-points) on 16 vCPUs, summing to 94 s.", "r²SCAN+SOC single point with band energies (24 atoms, 135 k-points, with a search for the band edges over many further k-points): 9 s on 16 vCPUs (AMD EPYC).", "HSE06+SOC single point (24 atoms, 4×4×4 k-mesh): 95 s on 16 vCPUs (AMD EPYC).", "HSE06+SOC single point with band energies, 2 runs (24 atoms, 4×4×4 k-mesh, bands at 4 k-points): 2.8 to 3.0 min each on 16 vCPUs (AMD EPYC).", "Together these used 2.5 vCPU-hours."]}}